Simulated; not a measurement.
{"film": "TaN", "face": "ε-TaN(10-11)", "precursor": "TaH3Cp2", "co_reactants": ["NH3"], "abbreviations": {"CpH": "cyclopentadiene, C5H6", "Cp": "cyclopentadienyl, C5H5"}, "about": "A calculated cycle of thermal atomic layer deposition (ALD), in growth on one face of the film itself, so it says nothing of nucleation on another material. Its values are calculated, and use a measurement only where they say so. The precursor and the process may never have been tried, and volatility wasn't calculated. * marks an adsorbed species, (g) a gas and (s) a solid. Formulas show which atoms are joined, and no multiple bonds.", "caveat": "In rev-vdW-DF2's tests of this slab with Cl, CO and an adatom, a finer k-mesh than the energies' moved an energy of adsorption by up to 0.02 eV (0.7%), a wider cell (where the site was the same) by 0.006 eV (0.3%), and more held layers by 0.03 eV (1.1%), where the percentages are of those energies' mean size. Vibrations are taken on a rigid slab, so by the reduced mass the stretch of a bond to one of its N, other than H's, can be a quarter or more too low. The film is taken to be this form of the crystal, though it may grow in another, or be amorphous.", "series": ["Thermal ALD on ε-TaN(10-11) with NH3, in which the metal's precursor changes", "Thermal ALD on ε-TaN(10-11) from TaH3Cp2, in which the co-reactant changes", "Thermal ALD from TaH3Cp2 and NH3, in which the film or its face changes"], "conditions": "TaH3Cp2 at 10 Pa for 2 s, then NH3 at 100 Pa for 10 s, each followed by 5 s in vacuum.", "method": {"slab": "The slab was cut from the crystal at rev-vdW-DF2's lattice (a = 5.210, c = 2.913 Å), and is 9.2 Å thick, with its lowest 58% of atoms held and N outermost. In rev-vdW-DF2 it had the lowest surface energy of 12 endings with the film's own formula, of 4 low-index faces that aren't polar, each in its smallest cell.", "dft": "Plane-wave PAW DFT in our DFT code. Each adsorbed fragment and each step was calculated alone on a slab about 11 to 14 Å wide. Learned potentials proposed poses and paths, and rev-vdW-DF2 gave the structures and the adsorbates' harmonic vibrations. r²SCAN+rVV10, optB88-vdW and RPBE are single points on those. optB88-vdW is close kin to rev-vdW-DF2, so their agreement shows little. RPBE has no dispersion, and can leave a molecule unbound on those structures, which acts as a false barrier to its landing, so its kinetics means little for bulky precursors.", "network": "The steps were listed by rule: the loss of each ligand, the scissions of small fragments, chosen transfers of H and of ligands, and the ways to volatile products. A step outside that list may be faster. A metal complex or silane that any of our cycles doses is taken only in the pose in which it lands, even where a step makes it on the face. Some have a form that is lower by 0.2 to about 2 eV, so such a step can be far too slow. A larger ligand breaks down only by the one or two routes that a rough search with the learned potential PET-MAD found easiest, and takes H in one order. That choice matters: for one Ru precursor, adding other cycles' carbon fragments cut the growth 7 to 600 times, and the precursor's own deposition thousands of times. On a nitride the metal can also take one NH3, or a fragment of it, which may have fewer H as ligands leave. It keeps that while its other ligands leave in one assumed order. The metal and its N then join a nitride as at a kink, bare or with one adsorbed O, or in the further run with one halogen, and nitrides can grow in every run. No N bridges two adsorbed metal atoms, and the slab's own N can be bonded to, but leaves only by way of the solid. An amine or a hydrazine gives the metal N only by breaking on the face. For crowding, species with only N, H and the metal count as a co-reactant's, whichever reactant brought their N.", "rates": "Harmonic transition-state theory, on the adsorbates' own modes less a saddle's lowest, with those under 50 cm⁻¹ raised to that, and ideal gases with their full entropy. There's no tunnelling, and equivalent paths count once. Diffusion and a molecule's landing in its adsorbed state are assumed to have no barrier. An atom joins or leaves a solid, with no barrier, as a bare adatom. On a flat face a lone one usually lies well above the solid, so the last ligand may leave more easily at a real step or island. A metal atom can also do so with one of the face's O, as at a kink, and in a further run with one halogen. Either can give etching, which may or may not be real. Where DFT's layers of a compound film's own elements, or of Al or Zn, gather into islands, atoms also pass straight between those and the solids, which can speed etching as well as growth, though a step's values are a lone adatom's. Other atoms first have to leave theirs.", "simulation": "Our own mean-field rate equations, with 15 sites a nm² and nothing fitted to measurements, ran from the clean face for up to 100 cycles. Residues can go on building up for thousands, so even a growth that isn't marked as still changing may later fall, or stop. By-products never return, one with a metal, Si or B but no C or H leaves no faster than its vapour pressure in that functional allows (where it isn't also a reactant, and the calculated solids and 100 Pa of O2 can make it up; RPBE's is often many powers of ten above the others', and can give false etching), and the face keeps its structure. In a cycle, residues stay on top and block the face, and a solid that their chemical potentials favour is only noted. The precursor was also run by itself, on the steps that all its cycles on this face share, and once more with its metal's carbides, nitrides, oxides and phosphides free to grow and one atomic layer of the film within reach. Any carbon of its own can also become graphite, with no barrier, in a third such run, and in no other. In those three its own O, and its N except on a nitride, are crowded as its other fragments are. No other solid has a surface of its own, so the model can miss the growth of an oxide that ends a real window. The cycles ended sooner only where they repeated exactly, or were very slow to integrate. Any others are marked as still changing if their deposit varied by over 5% plus 0.005 atoms a nm² in the last 30, unless they swing. A swing's mean can depend on the time steps. The metal and each calculated compound of the film's two elements can grow, with no barrier to nucleation or to mixing, though a bare metal atom reaches a compound only through its pure solid, and one atomic layer of the earlier film can react in each cycle, or in the whole of a reactant's run by itself. Many windows rest on that depth. Bare foreign adatoms that are under 1e-20 a site name no solid, unless the face also holds islands of them, or bare carbon chains.", "crowding": "A fragment's binding weakens as in DFT's layers of it, or of one with the same two or more atoms other than H, and steeply beyond the densest, which a small cell can make too sharp for a large ligand. Any other, and NH3, is raised by the layer's spreading pressure times its van der Waals footprint, and if it's volatile by at most its binding. Any attraction in DFT's layers is left out, unless single atoms gather into islands. A gas with a calculated vapour pressure counts as volatile above 1e-4 Pa, a sharp switch that can itself start or stop the growth. Only this cycle's own layers lend their curves, so another cycle on this face may crowd the same fragment differently. A molecule that may lie on top of the layer takes almost no room, so one that evaporates slowly can pile up past a layer. A metal complex's saddle is raised as its reactants are, and any other by the mean of its two sides. There are no hydrogen bonds between unlike species, so NH3 and H2O are hindered too much. In 5678 of our rev-vdW-DF2 calculations of a fragment or a saddle in a layer of another, made after this rule was chosen, the mean rise was 0.52 eV, and 0.80 eV by this rule, whose mean error was 0.50 eV (77% of the rises' mean size). 40% of those layers were of O, CO, Cl or F, and 75% on pure metals. A full layer can jam, since a step's products need their whole size in it, which can give a false lack of growth. Growth can be very sensitive to those sizes: making one residue 7% smaller cut one cycle's a hundredfold, and giving fragments that differ only in H their own sizes, in place of one, moved some onsets by over 200 K, in several functionals alike. The model also assumes that H crowds only H, that bare metal atoms crowd only each other, that a co-reactant's own O, N, halogen, Si, B, Al or Zn species crowd only each other (but for O beside a halide or oxide precursor), and that all the rest crowd each other. In DFT's layers those groups do crowd each other. The assumption stands in for a real layer's defects and for reactions on top of it, so the groups' amounts can add up to more than a real face holds. One further run has a single group. Where a layer was calculated in two cells, and its lone fragment binds more strongly in the wider one than in the narrower, that gain is left out, as is any smaller repulsion."}, "checks_against_measurements": ["This model missed our pass mark against published processes (70% of each outcome right, and temperatures within 50 K, better than guessing their median and 75% in order). So did an earlier version, whose cases guided its changes. It ran at its own doses, on flat faces, and is fitted to no case, but wasn't built blind to any. Growth counted, self-limited or not, at any temperature that the paper tried, unless one foreign solid stayed favoured. The figures are rev-vdW-DF2's. Its new cases are too few for a pass. Of 6 processes that grew the metal, it grew it in 3, but all of those are just old cases with one more dose. In 6 that grew an oxide or a nitride, it grew no metal, but nothing else either. For 7 precursors, its temperatures of decomposition were a mean 219 K from the published ones (42% of the absolute temperature; +162 K with its sign), or 120 K (23%; +40 K) if their carbon can become graphite, against 85 K for guessing their median. Many of the published ones are only upper bounds, and one is disputed. On the old cases, which are no test of the changes, it grew the metal in 19 of the 24 that did (RPBE in 4, and rev-vdW-DF2 in 2 if every adsorbate crowds every other), and wrongly in 3 of the 11 that didn't. It was off by 78 K (16%; +58 K) in 18 lowest reported temperatures of growth, against 47 K for guessing, and by 267 K (50%; +255 K) in 8 of decomposition, or 126 K (24%; +37 K) with graphite, against 86 K. Temperatures outside 50 to 650 °C count as those ends, and without graphite 9 of the 15 precursors didn't decompose below 650 °C. Most of the processes that grew the metal burn the ligands of Ru, Rh or Ir, and none confirms the model's growth from a chloride, or of a silicide or an aluminide.", "The model also missed our pass mark on published processes for Co, Cu, Ni, Pt, W and four nitrides, with no silicide or aluminide among them. They were listed beforehand, but the model was then changed after runs on closely related cycles, and a few weren't calculated. In rev-vdW-DF2 it grew the metal in 13 of 15 that did (7 if every adsorbate crowds every other, and 4 in RPBE), though two of those were only a Cu precursor's own decomposition. The count stayed at 13 until more of nitrogen's steps were added, which made it 14, but that came after these results had been seen, so the gain is no test. It grew the metal in just 2 of 12 more that had been set aside as poorer tests. It grew a conducting nitride in 2 of 10 that did, and only from 450 °C. Of 28 that gave an oxide, another nitride or nothing, it wrongly grew the conductor in 11 (4 with that crowding), and nothing in 14. With O₂ or O₃ as the only co-reactant, all 12 processes of Co, Cu, Ni and W really gave oxides, but it gave the metal in 7. It was off by a mean 122 K (23% of the absolute temperature; +89 K with its sign) in 11 lowest reported temperatures of growth, most of all on the nitrides, against 79 K for guessing their median. In 11 temperatures of decomposition, many only bounds and none on Cu or Ni, it was off by 264 K (51%; +264 K), or 135 K (26%; +84 K) with graphite, against 66 K. Those figures count as 650 °C the 2 that didn't grow below that, and the 7 that didn't decompose (1 with graphite).", "Against the tabulated enthalpies of 26 whole reactions of 12 precursors (halides, carbonyls and RuO₄), for each molecule of precursor, the mean absolute error was 1.57 eV (47% of the mean size) in rev-vdW-DF2, 1.59 (47%) in r²SCAN+rVV10, 1.94 (57%) in optB88-vdW and 1.76 (52%) in RPBE. Every one was too far uphill in every method, so the methods' spread doesn't show this error. VASP repeated three of them in all but RPBE, and was a further 0.05 to 0.36 eV uphill (2% to 13% of the error). In rev-vdW-DF2, 93 differences between them of over 0.3 eV (5.1 on average) were 15% off, and 95% had the right sign. So rev-vdW-DF2 missed our pass mark (0.5 eV and 15%). For 3 that burn two precursors' ligands, the mean absolute error was 5.53 eV (8.9% of the mean size) in rev-vdW-DF2, 4.46 (7.1%) in r²SCAN+rVV10, 5.67 (9.1%) in optB88-vdW and 4.88 (7.8%) in RPBE. So rev-vdW-DF2 missed our pass mark (the same).", "Against 15 barriers of small molecules on Ru, Rh, Ir and NiAl, derived from measurements (three are those of functionals that match molecular beams, one of them RPBE), the mean absolute error was 0.41 eV (46% of the mean size) in rev-vdW-DF2, 0.50 (55%) in r²SCAN+rVV10, 0.35 (39%) in optB88-vdW and 0.16 (18%) in RPBE. On average rev-vdW-DF2 put the 7 from the gas 0.56 eV (77%) too low, the 5 splittings on the surface 0.29 eV (31%) too low and the 3 recombinations 0.28 eV (22%) too high. In rev-vdW-DF2, 29 differences between them of over 0.2 eV (0.87 on average) were 58% off, and 86% had the right sign. So rev-vdW-DF2 missed our pass mark (0.2 eV and 25%, with differences under 50% off and 85% right in sign). RPBE met it. Trends between faces are barely tested. No measured case had a halogen, a precursor or a large ligand, or was on Mo or a silicide.", "Against 9 binding energies of H, O and small molecules on Ru, Rh and Ir, derived from measurements, the mean absolute error was 0.33 eV (29% of the mean size) in rev-vdW-DF2, 0.49 (43%) in r²SCAN+rVV10, 0.33 (29%) in optB88-vdW and 0.29 (25%) in RPBE. In rev-vdW-DF2, all of them were too strong. RPBE's error is mostly that of NH₃ and two alkanes, which it binds too weakly or not at all. In rev-vdW-DF2, 7 differences between them of over 0.2 eV (0.61 on average) were 25% off, and 100% had the right sign. So rev-vdW-DF2 missed our pass mark (0.2 eV and 25%, with differences under 50% off and 85% right in sign). Trends between faces are barely tested. No measured case had a halogen, a precursor or a large ligand, or was on Mo or a compound."], "this_network": {"fragments": 84, "steps": {"with a saddle": 136, "with no saddle on their lowest proposed path": 4, "with an estimated top": 11, "dropped, since a fragment of theirs falls apart by itself": 1, "left out for want of a value": 1}, "layers": 14, "left_out": ["TaH2(NH2)Cp2* + H* → TaH(NH2)Cp2* + H2*"]}, "how_steps_are_given": "Each functional's list is the reaction energy and the barrier (electronic, in eV), and log10 of the rate constant per second at 200, 300 and 400 °C. All are for the bare face, and count from reactants that lie apart, so crowding changes them. A rate is the constant times each reactant's coverage, and a landing's is for one site at its dose's pressure. The bonds and the prefactor are rev-vdW-DF2's, and the prefactor goes with the electronic barrier at 300 °C. The lists of fastest steps rank only scissions, chosen transfers and desorption, and not additions or most other reverse steps, which may be faster.", "cycle": {"simulation": "rev-vdW-DF2's at 500 °C", "outcome": "self-limited growth, with solid C favoured; a dose converts or removes nearly all of the main solid within reach, so the amounts may depend on that assumed depth", "its last cycle's balance for each Ta atom, to two figures, without traces but with side reactions, which an endless supply of gas can make huge": "TaH3Cp2(g) + 1.5e+06 NH3(g) → 0.0098 Ta5N6(s) + 0.94 TaN(s) + 0.27 CpH(g) + 1.7 CH3CCH(g) + 1.7 C2H2(g) + 2.2e+06 H2(g) + 730000 N2(g)", "route": "One closed route along that cycle's net flows, for one unit of TaN. Others run beside it, so its net reaction needn't be the balance.", "net": {"reaction": "TaH3Cp2(g) + 7/3 NH3(g) → TaN(s) + 2 CH3CCH(g) + 2 C2H2(g) + 4 H2(g) + 2/3 N2(g)", "electronic energy, and free energy at 200, 300 and 400 °C with each gas at 1 bar, in eV": {"rev-vdW-DF2": [7.13, 2.42, 1.63, 0.83], "r²SCAN+rVV10": [7.77, 3.07, 2.28, 1.47], "optB88-vdW": [6.7, 2.0, 1.2, 0.4], "RPBE": [6.6, 1.89, 1.1, 0.3]}, "agreement": "The functionals agree on the sign at 300 °C, where they differ by up to 1.18 eV, or 76% of its mean size."}, "doses": [{"dose": "TaH3Cp2", "sum": "1/5 Ta5N6(s) + TaH3Cp2(g) → TaN(s) + Ta(cyclo[CCHCHCHCH])* + CHCC* + 4 H2(g) + C2* + 1/5 N*", "steps": [{"step": "TaH3Cp2(g) → TaH3Cp2*", "rev-vdW-DF2": [-3.49, 0.0, 3.7, 3.6, 3.6], "r²SCAN+rVV10": [-3.88, 0.0, 3.7, 3.6, 3.6], "optB88-vdW": [-3.59, 0.0, 3.7, 3.6, 3.6], "RPBE": [-1.39, 0.0, 3.7, 3.6, 3.6]}, {"step": "TaH3Cp2* → TaH2Cp2* + H*, with no saddle by assumption", "note": "Many starts of TaH3Cp2* fell apart as they relaxed on the learned potential PET-MAD, so the simulation lets it split and rejoin with no saddle, beside any path that has one. DFT didn't test that.", "reaction_energy_eV": {"rev-vdW-DF2": -1.28, "r²SCAN+rVV10": -1.4, "optB88-vdW": -1.2, "RPBE": -0.86}}, {"step": "TaH2Cp2* → TaHCp2* + H*", "rev-vdW-DF2": [-0.66, 0.25, 11.6, 11.9, 12.2], "r²SCAN+rVV10": [-0.67, 0.28, 11.3, 11.6, 11.9], "optB88-vdW": [-0.63, 0.28, 11.3, 11.7, 11.9], "RPBE": [-0.59, 0.24, 11.7, 12.0, 12.2], "bonds_at_the_saddle": "Ta–H 2.47 Å", "log10_prefactor": 14.1}, {"step": "TaHCp2* → TaCp2* + H*", "rev-vdW-DF2": [-0.6, 0.48, 8.8, 9.6, 10.2], "r²SCAN+rVV10": [-0.52, 0.51, 8.4, 9.3, 9.9], "optB88-vdW": [-0.51, 0.5, 8.5, 9.4, 10.0], "RPBE": [-0.61, 0.5, 8.5, 9.4, 10.0], "bonds_at_the_saddle": "Ta–H 2.59 Å", "log10_prefactor": 13.8}, {"step": "TaCp2* → Ta(cyclo[CCHCHCHCH])(Cp)* + H*", "rev-vdW-DF2": [-1.16, 0.57, 9.7, 10.5, 11.1], "r²SCAN+rVV10": [-1.25, 0.53, 10.1, 10.8, 11.3], "optB88-vdW": [-1.2, 0.55, 9.9, 10.7, 11.2], "RPBE": [-1.03, 0.65, 8.8, 9.7, 10.4], "bonds_at_the_saddle": "C–H 1.30 Å", "log10_prefactor": 15.5}, {"step": "Ta(cyclo[CCHCHCHCH])(Cp)* → Ta(Cp)* + cyclo[CCHCHCHCH]*", "rev-vdW-DF2": [0.24, 1.69, -4.4, -1.2, 1.1], "r²SCAN+rVV10": [0.24, 1.82, -5.8, -2.4, 0.1], "optB88-vdW": [0.18, 1.57, -3.1, -0.2, 1.9], "RPBE": [-0.1, 1.31, -0.4, 2.1, 3.8], "bonds_at_the_saddle": "Ta–C 2.79 Å", "log10_prefactor": 13.6}, {"step": "Ta(Cp)* → Ta(cyclo[CCHCHCHCH])* + H*", "rev-vdW-DF2": [-0.44, 0.62, 7.0, 8.0, 8.7], "r²SCAN+rVV10": [-0.5, 0.66, 6.6, 7.7, 8.4], "optB88-vdW": [-0.4, 0.68, 6.4, 7.5, 8.3], "RPBE": [-0.2, 0.75, 5.7, 6.9, 7.7], "bonds_at_the_saddle": "C–H 1.51 Å", "log10_prefactor": 13.5}, {"step": "cyclo[CCHCHCHCH]* → cyclo[CCHCCHCH]* + H*", "rev-vdW-DF2": [0.22, 1.66, -2.9, -0.2, 1.7], "r²SCAN+rVV10": [0.23, 1.83, -4.7, -1.6, 0.5], "optB88-vdW": [0.24, 1.8, -4.3, -1.4, 0.8], "RPBE": [0.44, 1.89, -5.4, -2.2, 0.0], "bonds_at_the_saddle": "C–H 1.76 Å", "log10_prefactor": 14.4}, {"step": "cyclo[CCHCCHCH]* → CHCCHCHC*", "rev-vdW-DF2": [-0.22, 1.17, 1.7, 3.8, 5.3], "r²SCAN+rVV10": [-0.28, 1.26, 0.8, 3.0, 4.6], "optB88-vdW": [-0.3, 1.1, 2.4, 4.4, 5.8], "RPBE": [-0.4, 1.12, 2.2, 4.2, 5.6], "bonds_at_the_saddle": "C–C 2.26 Å", "log10_prefactor": 14.1}, {"step": "CHCCHCHC* → CHCCH* + CHC*", "rev-vdW-DF2": [-0.33, 1.01, 3.8, 5.6, 6.8], "r²SCAN+rVV10": [-0.35, 1.05, 3.4, 5.3, 6.6], "optB88-vdW": [-0.23, 1.03, 3.6, 5.4, 6.7], "RPBE": [-0.15, 1.11, 2.8, 4.8, 6.2], "bonds_at_the_saddle": "C–C 1.98 Å", "log10_prefactor": 14.5}, {"step": "CHCCH* → CHCC* + H*", "rev-vdW-DF2": [-0.18, 0.91, 5.7, 7.2, 8.2], "r²SCAN+rVV10": [-0.25, 0.87, 6.1, 7.5, 8.5], "optB88-vdW": [-0.32, 0.8, 6.9, 8.1, 9.0], "RPBE": [-0.21, 0.87, 6.1, 7.5, 8.5], "bonds_at_the_saddle": "C–H 1.63 Å", "log10_prefactor": 15.2}, {"step": "Ta5N6(s) → 5 TaN(s) + N*", "times": "1/5", "reaction_energy_eV": {"rev-vdW-DF2": -0.7, "r²SCAN+rVV10": -0.81, "optB88-vdW": -0.7, "RPBE": -0.83}}, {"step": "CHC* → C2* + H*", "rev-vdW-DF2": [-0.42, 0.94, 4.3, 5.9, 7.0], "r²SCAN+rVV10": [-0.46, 0.95, 4.2, 5.8, 6.9], "optB88-vdW": [-0.46, 0.91, 4.6, 6.1, 7.2], "RPBE": [-0.35, 0.98, 3.8, 5.5, 6.7], "bonds_at_the_saddle": "C–H 1.67 Å", "log10_prefactor": 14.1}, {"step": "2 H* → H2(g)", "times": "4", "note": "No minimum was found for H2*, whose pieces stand for it.", "rev-vdW-DF2": [1.92, 1.92, -4.5, -1.0, 1.4], "r²SCAN+rVV10": [2.09, 2.09, -6.3, -2.5, 0.2], "optB88-vdW": [1.9, 1.9, -4.3, -0.9, 1.6], "RPBE": [1.61, 1.61, -1.2, 1.7, 3.8], "log10_prefactor": 15.9}]}, {"dose": "NH3", "sum": "Ta(cyclo[CCHCHCHCH])* + CHCC* + 7/3 NH3(g) + C2* + 1/5 N* → 1/5 Ta5N6(s) + 2 CH3CCH(g) + 2 C2H2(g) + 2/3 N2(g)", "steps": [{"step": "Ta(cyclo[CCHCHCHCH])* → Ta* + cyclo[CCHCHCHCH]*", "rev-vdW-DF2": [0.98, 2.51, -12.8, -8.2, -4.9], "r²SCAN+rVV10": [1.06, 2.64, -14.2, -9.4, -5.9], "optB88-vdW": [0.93, 2.4, -11.6, -7.2, -4.1], "RPBE": [1.26, 2.61, -13.9, -9.1, -5.7], "bonds_at_the_saddle": "Ta–C 3.62 Å", "log10_prefactor": 13.9}, {"step": "cyclo[CCHCHCHCH]* → cyclo[CCHCCHCH]* + H*", "values": "as above"}, {"step": "cyclo[CCHCCHCH]* → CHCCHCHC*", "values": "as above"}, {"step": "CHCCHCHC* → CHCCH* + CHC*", "values": "as above"}, {"step": "NH3(g) → NH3*", "times": "7/3", "rev-vdW-DF2": [-1.69, 0.0, 5.3, 5.2, 5.2], "r²SCAN+rVV10": [-1.84, 0.0, 5.3, 5.2, 5.2], "optB88-vdW": [-1.72, 0.0, 5.3, 5.2, 5.2], "RPBE": [-1.22, 0.0, 5.3, 5.2, 5.2]}, {"step": "NH3* → NH2* + H*", "times": "7/3", "rev-vdW-DF2": [-1.23, 0.82, 5.1, 6.3, 7.1], "r²SCAN+rVV10": [-1.3, 0.83, 4.9, 6.1, 7.0], "optB88-vdW": [-1.26, 0.85, 4.7, 6.0, 6.9], "RPBE": [-1.04, 0.94, 3.7, 5.2, 6.2], "bonds_at_the_saddle": "N–H 1.40 Å", "log10_prefactor": 13.4}, {"step": "NH2* → NH* + H*", "times": "7/3", "rev-vdW-DF2": [-0.64, 1.0, 4.3, 5.8, 6.9], "r²SCAN+rVV10": [-0.66, 1.03, 3.9, 5.5, 6.7], "optB88-vdW": [-0.66, 1.06, 3.6, 5.3, 6.5], "RPBE": [-0.55, 1.1, 3.2, 4.9, 6.2], "bonds_at_the_saddle": "N–H 1.44 Å", "log10_prefactor": 14.6}, {"step": "NH* → H* + N*", "times": "5/3", "rev-vdW-DF2": [-0.04, 1.58, -2.6, 0.1, 2.0], "r²SCAN+rVV10": [-0.03, 1.64, -3.1, -0.3, 1.6], "optB88-vdW": [-0.07, 1.62, -3.0, -0.2, 1.8], "RPBE": [-0.02, 1.62, -2.9, -0.2, 1.8], "bonds_at_the_saddle": "N–H 1.46 Å", "log10_prefactor": 14.1}, {"step": "Ta* → Ta(s)", "reaction_energy_eV": {"rev-vdW-DF2": -1.59, "r²SCAN+rVV10": -1.78, "optB88-vdW": -1.56, "RPBE": -1.72}}, {"step": "CHCC* + H* → CHCCH*", "rev-vdW-DF2": [0.18, 1.09, 1.8, 3.8, 5.2], "r²SCAN+rVV10": [0.25, 1.12, 1.4, 3.5, 4.9], "optB88-vdW": [0.32, 1.12, 1.5, 3.5, 5.0], "RPBE": [0.21, 1.08, 1.9, 3.9, 5.2], "bonds_at_the_saddle": "C–H 1.63 Å", "log10_prefactor": 13.4}, {"step": "CHCCH* + H* → CH2CCH*", "times": "2", "rev-vdW-DF2": [-0.19, 1.51, -1.5, 1.2, 3.2], "r²SCAN+rVV10": [-0.3, 1.49, -1.2, 1.5, 3.3], "optB88-vdW": [-0.27, 1.47, -1.0, 1.7, 3.5], "RPBE": [-0.26, 1.47, -1.0, 1.7, 3.5], "bonds_at_the_saddle": "C–H 1.61 Å", "log10_prefactor": 14.6}, {"step": "CH2CCH* + H* → CH3CCH*", "times": "2", "rev-vdW-DF2": [0.82, 1.3, -0.1, 2.3, 4.0], "r²SCAN+rVV10": [0.88, 1.35, -0.6, 1.9, 3.6], "optB88-vdW": [0.83, 1.32, -0.2, 2.2, 3.9], "RPBE": [0.74, 1.23, 0.7, 2.9, 4.5], "bonds_at_the_saddle": "C–H 1.61 Å", "log10_prefactor": 13.8}, {"step": "CH3CCH* → CH3CCH(g)", "times": "2", "rev-vdW-DF2": [3.53, 3.53, -19.3, -12.8, -8.3], "r²SCAN+rVV10": [3.88, 3.88, -23.0, -15.9, -10.9], "optB88-vdW": [3.49, 3.49, -18.9, -12.5, -8.0], "RPBE": [2.45, 2.45, -7.9, -3.4, -0.3], "log10_prefactor": 18.2}, {"step": "C2* + H* → CHC*", "rev-vdW-DF2": [0.42, 1.36, -0.8, 1.7, 3.4], "r²SCAN+rVV10": [0.46, 1.41, -1.4, 1.2, 3.0], "optB88-vdW": [0.46, 1.37, -0.9, 1.6, 3.3], "RPBE": [0.35, 1.34, -0.6, 1.8, 3.6], "bonds_at_the_saddle": "C–H 1.67 Å", "log10_prefactor": 13.6}, {"step": "CHC* + H* → C2H2*", "times": "2", "rev-vdW-DF2": [-0.04, 1.26, 0.5, 2.8, 4.4], "r²SCAN+rVV10": [-0.06, 1.35, -0.5, 2.0, 3.7], "optB88-vdW": [-0.06, 1.23, 0.8, 3.0, 4.6], "RPBE": [-0.17, 1.25, 0.6, 2.9, 4.5], "bonds_at_the_saddle": "C–H 1.88 Å", "log10_prefactor": 13.8}, {"step": "C2H2* → C2H2(g)", "times": "2", "rev-vdW-DF2": [3.64, 3.64, -21.1, -14.5, -9.8], "r²SCAN+rVV10": [3.97, 3.97, -24.6, -17.4, -12.3], "optB88-vdW": [3.6, 3.6, -20.7, -14.1, -9.5], "RPBE": [2.92, 2.92, -13.5, -8.1, -4.4], "log10_prefactor": 17.5}, {"step": "3/5 Ta(s) + N* → 1/5 Ta3N5(s)", "times": "5/3", "reaction_energy_eV": {"rev-vdW-DF2": -0.31, "r²SCAN+rVV10": -0.41, "optB88-vdW": -0.35, "RPBE": -0.19}}, {"step": "5/7 Ta3N5(s) → 3/7 Ta5N6(s) + N*", "times": "7/15", "reaction_energy_eV": {"rev-vdW-DF2": -0.91, "r²SCAN+rVV10": -0.68, "optB88-vdW": -0.7, "RPBE": -0.57}}, {"step": "NH* + N* → NHN*", "times": "2/3", "rev-vdW-DF2": [1.6, 2.4, -12.9, -8.4, -5.3], "r²SCAN+rVV10": [1.65, 2.56, -14.5, -9.8, -6.4], "optB88-vdW": [1.76, 2.51, -14.0, -9.4, -6.1], "RPBE": [1.81, 2.63, -15.3, -10.4, -7.0], "bonds_at_the_saddle": "N–N 2.00 Å", "log10_prefactor": 12.7}, {"step": "NHN* → N2* + H*", "times": "2/3", "rev-vdW-DF2": [-0.34, 1.31, 0.3, 2.6, 4.1], "r²SCAN+rVV10": [-0.34, 1.42, -0.8, 1.6, 3.3], "optB88-vdW": [-0.36, 1.37, -0.3, 2.0, 3.7], "RPBE": [-0.32, 1.31, 0.4, 2.6, 4.2], "bonds_at_the_saddle": "N–H 1.41 Å", "log10_prefactor": 14.1}, {"step": "N2* → N2(g)", "times": "2/3", "rev-vdW-DF2": [1.8, 1.8, -2.1, 1.2, 3.4], "r²SCAN+rVV10": [2.04, 2.04, -4.6, -0.9, 1.7], "optB88-vdW": [1.78, 1.78, -1.9, 1.3, 3.6], "RPBE": [0.93, 0.93, 7.2, 8.8, 10.0], "log10_prefactor": 17.0}]}]}, "competing_reactions": {"fastest_steps_of_each_reactant_and_ligand": {"TaH3Cp2*": [{"step": "TaH3Cp2* → TaH2Cp2* + H*, with no saddle by assumption", "values": "as above"}, {"step": "TaH3Cp2* → TaH2Cp2* + H*", "note": "Its top isn't a converged saddle, but is held where a learned potential's was.", "rev-vdW-DF2": [-1.28, 0.35, 9.8, 10.2, 10.5], "r²SCAN+rVV10": [-1.4, 0.32, 10.1, 10.5, 10.8], "optB88-vdW": [-1.2, 0.4, 9.1, 9.7, 10.1], "RPBE": [-0.86, 0.48, 8.3, 9.0, 9.5], "log10_prefactor": 13.2}, {"step": "TaH3Cp2* → TaH3(Cp)* + (Cp)*", "rev-vdW-DF2": [-2.09, 8.4, 9.3, 10.0], "r²SCAN+rVV10": [-2.21, 0.58, 8.0, 9.0, 9.7], "optB88-vdW": [-1.98, 0.52, 8.7, 9.5, 10.1], "RPBE": [-1.85, 0.49, 9.0, 9.8, 10.4], "bonds_at_the_saddle": "Ta–C 3.19 Å", "log10_prefactor": 14.1}, {"step": "TaH3Cp2* → TaH3Cp2(g)", "rev-vdW-DF2": [3.49, 3.49, -19.0, -12.5, -8.0], "r²SCAN+rVV10": [3.88, 3.88, -23.1, -15.9, -10.8], "optB88-vdW": [3.59, 3.59, -20.0, -13.3, -8.7], "RPBE": [1.39, 1.39, 3.3, 5.9, 7.8], "log10_prefactor": 18.2}], "NH3*": [{"step": "NH3* + N* → NH2* + NH*", "rev-vdW-DF2": [-1.19, 0.25, 10.9, 11.1, 11.2], "r²SCAN+rVV10": [-1.27, 0.26, 10.7, 11.0, 11.1], "optB88-vdW": [-1.19, 0.29, 10.4, 10.7, 10.9], "RPBE": [-1.02, 0.39, 9.4, 9.8, 10.2], "bonds_at_the_saddle": "N–H 1.34 Å, N–H 1.34 Å", "log10_prefactor": 13.2}, {"step": "NH3* + NH* → 2 NH2*", "rev-vdW-DF2": [-0.59, 0.72, 5.4, 6.5, 7.2], "r²SCAN+rVV10": [-0.64, 0.74, 5.2, 6.3, 7.1], "optB88-vdW": [-0.6, 0.77, 4.8, 6.0, 6.9], "RPBE": [-0.49, 0.88, 3.7, 5.1, 6.1], "bonds_at_the_saddle": "N–H 1.34 Å, H–N 1.35 Å", "log10_prefactor": 12.8}, {"step": "NH3* → NH2* + H*", "values": "as above"}, {"step": "NH3* → NH3(g)", "rev-vdW-DF2": [1.69, 1.69, -1.3, 1.6, 3.6], "r²SCAN+rVV10": [1.84, 1.84, -3.0, 0.2, 2.5], "optB88-vdW": [1.72, 1.72, -1.6, 1.3, 3.4], "RPBE": [1.22, 1.22, 3.7, 5.7, 7.1], "log10_prefactor": 16.4}], "(Cp)*": [{"step": "(Cp)* → cyclo[CCHCHCHCH]* + H*", "rev-vdW-DF2": [-0.78, 0.79, 6.0, 7.3, 8.2], "r²SCAN+rVV10": [-0.8, 0.83, 5.5, 6.9, 7.9], "optB88-vdW": [-0.82, 0.78, 6.1, 7.3, 8.2], "RPBE": [-0.88, 0.81, 5.7, 7.1, 8.0], "bonds_at_the_saddle": "C–H 1.72 Å", "log10_prefactor": 14.2}]}, "the_precursor_alone": {"about": "One dose and purge of the precursor on the clean face at 400 °C, in rev-vdW-DF2's simulation.", "gases_given_off_less_taken_up_per_nm2": {"H2(g)": 7.2, "TaH3Cp2(g)": -1.9, "C2H2(g)": 0.3}, "left_on_each_nm2": {"CHCC*": 1.9, "Ta(cyclo[CCHCHCHCH])*": 1.9, "C2*": 1.6}, "doubt": "For its gases to leave at 400 °C, the model's crowding has to weaken their binding: C2H2's by at least 1.2 eV. On a real face they may stay, or react in another way.", "one_of_its_routes": "TaH3Cp2(g) → Ta(cyclo[CCHCHCHCH])* + CHCC* + 4 H2(g) + C2*", "steps": [{"step": "TaH3Cp2(g) → TaH3Cp2*", "values": "as above"}, {"step": "TaH3Cp2* → TaH2Cp2* + H*, with no saddle by assumption", "values": "as above"}, {"step": "TaH2Cp2* → TaHCp2* + H*", "values": "as above"}, {"step": "TaHCp2* → TaCp2* + H*", "values": "as above"}, {"step": "TaCp2* → Ta(cyclo[CCHCHCHCH])(Cp)* + H*", "values": "as above"}, {"step": "Ta(cyclo[CCHCHCHCH])(Cp)* → Ta(Cp)* + cyclo[CCHCHCHCH]*", "values": "as above"}, {"step": "Ta(Cp)* → Ta(cyclo[CCHCHCHCH])* + H*", "values": "as above"}, {"step": "cyclo[CCHCHCHCH]* → cyclo[CCHCCHCH]* + H*", "values": "as above"}, {"step": "cyclo[CCHCCHCH]* → CHCCHCHC*", "values": "as above"}, {"step": "CHCCHCHC* → CHCCH* + CHC*", "values": "as above"}, {"step": "CHCCH* → CHCC* + H*", "values": "as above"}, {"step": "CHC* → C2* + H*", "values": "as above"}, {"step": "2 H* → H2(g)", "times": "4", "values": "as above"}]}, "by_thermodynamics": {"about": "Each reactant's most favourable overall reaction by itself or with the film, whatever its rate, among the calculated solids and this network's gases, by rev-vdW-DF2's free energy at 300 °C.", "TaH3Cp2": {"reaction": "TaH3Cp2(g) → TaC(s) + 23/4 C(s) + 13/4 CH4(g)", "electronic energy, and free energy at 200, 300 and 400 °C with each gas at 1 bar, in eV": {"rev-vdW-DF2": [-5.56, -6.83, -7.1, -7.36], "r²SCAN+rVV10": [-5.74, -7.01, -7.28, -7.54], "optB88-vdW": [-5.63, -6.89, -7.16, -7.42], "RPBE": [-4.81, -6.08, -6.35, -6.61]}, "agreement": "The functionals agree on the sign at 300 °C, where they differ by up to 0.93 eV, or 13% of its mean size."}, "NH3": {"reaction": "5 TaN(s) + NH3(g) → Ta5N6(s) + 3/2 H2(g)", "electronic energy, and free energy at 200, 300 and 400 °C with each gas at 1 bar, in eV": {"rev-vdW-DF2": [-0.01, -0.57, -0.62, -0.67], "r²SCAN+rVV10": [0.12, -0.44, -0.49], "optB88-vdW": [-0.15, -0.71, -0.76, -0.81], "RPBE": [0.42, -0.15, -0.19, -0.25]}}}, "decomposition_in_the_gas": {"method": "Single points in Gaussian bases in our DFT code, on PBE0-D3(BJ) structures, for the single steps that a search with the learned potential OrbMol-v2 found likeliest. Saddles have transition-state theory's rates, and bonds that break without one a ceiling, from rejoining at every collision. The rates are for 10 Pa of the vapour in 100 Pa of N2, and are forward ones alone, so less is lost where the products rejoin. Surfaces, chains and routes of several steps aren't counted, and can be far faster. Against 5 measured rates of silanes' and aluminium alkyls' eliminations at high pressure, the rates were off by a mean factor of 18.1 in ωB97M-V, 19.8 in PBE0-D3(BJ) and 86.0 in r²SCAN-D4. As free-energy barriers, in ωB97M-V, 8 differences between them of over 0.2 eV (0.68 on average) were 29% off, and 100% had the right sign. So ωB97M-V missed our pass mark (tenfold, with differences under 50% off and 85% right in sign). No transition metal's rate was checked, nor the slowing at low pressure. These rates aren't in the simulation.", "TaH3Cp2": {"fastest_at_400_°C": "TaH3Cp2 → TaHCp2 + H2", "doubts": ["Some of these results are doubtful; see the notes after them."], "log10 of a ceiling on the calculated channels' forward rate per second at 200, 300 and 400 °C": {"ωB97M-V": [4.0, 5.8, 6.4], "PBE0-D3(BJ)": [3.6, 5.7, 6.4], "r²SCAN-D4": [3.8, 5.7, 6.4], "ωB97M(2)": [2.4, 5.0, 6.2], "CCSD(T)": [3.4, 5.6, 6.4]}, "notes_on_the_results": {"doubts": ["The fastest channel, TaH3Cp2 → TaHCp2 + H2, needs a change of spin, so its real rate may be lower by many powers of ten."]}}, "NH3": {"fastest_at_400_°C": "NH3 → NH2 + H", "log10 of a ceiling on the calculated channels' forward rate per second at 200, 300 and 400 °C": {"ωB97M-V": [-38.2, -29.6, -23.6], "PBE0-D3(BJ)": [-36.8, -28.6, -22.7], "r²SCAN-D4": [-36.3, -28.1, -22.3], "ωB97M(2)": [-38.4, -29.8, -23.8], "CCSD(T)": [-37.9, -29.4, -23.5]}}}}, "simulated_growth": {"about": "Simulated every 25 °C. Growth is the metal's atoms a nm² in the last cycle, and counts from 0.15. It's unlimited, as in chemical vapour deposition, if it's over 30 or if a dose of the precursor by itself still deposits over a quarter as much after 200 to 1,900 s of it, on the shared steps, which lack any traps or routes that this cycle's add. That deposit may then still be changing, by tenfold or more. What one reactant deposits otherwise is named at about that share, and etching is a net loss of the metal. Such rates assume an endless supply of gas. Self-limited growth needn't be saturated, since the cycle may clear the residues that stop a reactant by itself. A window is where growth is self-limited, the metal's share of the deposit is within 9 at.% of the film's, the precursor doesn't go on depositing with its residues, and no foreign solid is named. One is named only if it's favoured at the end of every dose (in unlimited growth, of the precursor's), among the elements and the incomplete set of compounds, nearly all binary, that were calculated. The face also has to hold over one atom a nm² of each of its foreign elements, even if only in whole ligands, so a solid may be favoured within a window too. Of several, the one that gains most for each of its atoms is named, though another may be more stable. Wherever growth passed those tests as self-limited, up to five cycles were also run with the precursor's dose 100 times as long, and likewise with that of any co-reactant with Al or Zn. The precursor's part of a deposit is its metal, and that co-reactant's is all the rest. Unless that part was then under 4.5 atoms a nm², or under 7.5 times the usual growth, whole runs followed with the dose 10 and 100 times as long, and one that swings gives its mean. A rise from one length to the next is steep if each usual dose's length adds over 0.15 atoms a nm², and over a quarter of the usual growth. Growth doesn't count as self-limited where that part passes 45 atoms a nm² (80 for the precursor on a metal, with a co-reactant of Si or B, or with one of Al or Zn where the precursor alone deposits under 0.15) with or after a steep rise, even if it then levels off. Where the hundredfold dose gave under 45, but over 13.5 and over 22.5 times the usual growth, a dose 1,000 times as long was run too, which counts only if its own rise is steep. All those runs start from the clean face, which a longer dose can poison sooner, so a rise can be missed. The amounts are given up to 400 °C, and not for the further runs. All four functionals put every checked deposition from a halide, a carbonyl or RuO4 too far uphill, by about half of its enthalpy's mean size, so a lack of growth, or etching, may be false even where they agree.", "doubt": "On a nitride the model has only some of the states through which a real cycle may run, and the metal has to lose its halogens and organic ligands before it joins the film. That can decide the outcome, so a lack of growth may be false. As the precursor lands, a ligand already lets go of much of its hold on the metal, so its binding includes that, and its first barriers aren't those of the whole molecule. Whether a search finds such a form is partly chance, and can make similar precursors' binding differ by over 2 eV. The precursor's carbon has no sink in the model's main runs, so any that stays shuts the face, and limits the growth by assumption. A lack of deposition by the precursor alone, or a window's upper end, is therefore no sign that it's stable. In the other limit, if its carbon can also become graphite with no barrier, which may be too easy, the precursor alone first goes on depositing at 650 °C in rev-vdW-DF2. Only bare C atoms and chains become graphite, so any other fragments can jam the face, and delay that by over 100 K. In rev-vdW-DF2 at 350 to 400 °C a dose converts or removes nearly all of the main solid in the one layer within reach, so with a deeper reach it might go on.", "rev-vdW-DF2": {"outcomes": {"50 to 200 °C": "no growth of TaN", "225 to 250 °C": "no growth of TaN, with solid C favoured", "275 °C": "no growth of TaN", "300 to 325 °C": "no growth of TaN, with solid C favoured", "350 to 425 °C": "no growth of TaN; a dose converts or removes nearly all of the main solid within reach, so the amounts may depend on that assumed depth", "450 to 475 °C": "no growth of TaN, with solid C favoured; a dose converts or removes nearly all of the main solid within reach, so the amounts may depend on that assumed depth", "500 to 525 °C": "self-limited growth, with solid C favoured; a dose converts or removes nearly all of the main solid within reach, so the amounts may depend on that assumed depth", "550 °C": "no growth of TaN, with solid C favoured; a dose converts or removes nearly all of the main solid within reach, so the amounts may depend on that assumed depth", "575 to 625 °C": "self-limited growth, with solid C favoured; a dose converts or removes nearly all of the main solid within reach, so the amounts may depend on that assumed depth", "650 °C": "self-limited growth; a dose converts or removes nearly all of the main solid within reach, so the amounts may depend on that assumed depth"}, "°C": [100, 150, 200, 250, 300, 350, 400], "Ta in a cycle": [0, 0, 0, 0, 0, 0, 0], "N in a cycle": [0, 0, 0, 0, 0, 0, 0], "Ta from the precursor alone, with no sink for its carbon": [0, 0, 0, 0, 0, 0, 0], "Ta from the precursor alone, if its residues can form solids, and its carbon graphite, with no barrier": [0, 0, 0, 0, 0, 0, 0], "C left in broken ligands by its first dose": [9.4, 9.5, 9.6, 9.8, 12, 18, 18], "at_400_°C_where_the_cycles_give_no_growth": {"left_on_each_nm2": {"Ta(cyclo[CCHCHCHCH])*": 4.1, "N*": 3.6, "H*": 0.067}, "most_limiting_step": "Ta(cyclo[CCHCHCHCH])* → Ta* + cyclo[CCHCHCHCH]*, in the dose and purge of NH3. Its barrier on the bare face is 2.51 eV. Made ten times faster both ways, it raises the growth a few cycles later from 0.00094 to 0.0091, the most of 32 tried that pile up no residue. Over the last 20 of 200 more cycles the mean growth is 0.009 with that haste, and 0.00094 without. It makes a bare adatom, which real growth may not need."}}, "r²SCAN+rVV10": {"outcomes": {"50 to 225 °C": "no growth of TaN", "250 to 300 °C": "no growth of TaN, with solid C favoured", "325 to 425 °C": "no growth of TaN", "450 to 525 °C": "no growth of TaN; a dose converts or removes nearly all of the main solid within reach, so the amounts may depend on that assumed depth", "550 °C": "self-limited growth; a dose converts or removes nearly all of the main solid within reach, so the amounts may depend on that assumed depth", "575 °C": "self-limited growth, with solid C favoured; a dose converts or removes nearly all of the main solid within reach, so the amounts may depend on that assumed depth", "600 °C": "no growth of TaN, with solid C favoured; a dose converts or removes nearly all of the main solid within reach, so the amounts may depend on that assumed depth", "625 to 650 °C": "self-limited growth, with solid C favoured; a dose converts or removes nearly all of the main solid within reach, so the amounts may depend on that assumed depth"}, "°C": [100, 150, 200, 250, 300, 350, 400], "Ta in a cycle": [0, 0, 0, 0, 0, 0, 0], "N in a cycle": [0.019, 0, 0, 0, 0, 0, 0], "Ta from the precursor alone, with no sink for its carbon": [0, 0, 0, 0, 0, 0, 0], "Ta from the precursor alone, if its residues can form solids, and its carbon graphite, with no barrier": [0, 0, 0, 0, 0, 0, 0], "C left in broken ligands by its first dose": [9.4, 9.4, 9.5, 9.5, 9.8, 13, 18], "at_400_°C_where_the_cycles_give_no_growth": {"left_on_each_nm2": {"Ta(cyclo[CCHCHCHCH])*": 4.0, "N*": 3.6, "H*": 0.79}, "most_limiting_step": "Ta(cyclo[CCHCHCHCH])* → Ta* + cyclo[CCHCHCHCH]*, in the dose and purge of NH3. Its barrier on the bare face is 2.64 eV. Made ten times faster both ways, it raises the growth a few cycles later from 9.2e-05 to 0.00087, the most of 2 tried that pile up no residue. Over the last 20 of 200 more cycles the mean growth is 0.00087 with that haste, and 9.2e-05 without. It makes a bare adatom, which real growth may not need."}}, "optB88-vdW": {"outcomes": {"50 to 200 °C": "no growth of TaN", "225 to 250 °C": "no growth of TaN, with solid C favoured", "275 to 325 °C": "no growth of TaN", "350 to 400 °C": "no growth of TaN, with solid C favoured", "425 to 450 °C": "no growth of TaN, with solid C favoured; a dose converts or removes nearly all of the main solid within reach, so the amounts may depend on that assumed depth", "475 to 500 °C": "self-limited growth, with solid C favoured; a dose converts or removes nearly all of the main solid within reach, so the amounts may depend on that assumed depth", "525 to 575 °C": "no growth of TaN, with solid C favoured; a dose converts or removes nearly all of the main solid within reach, so the amounts may depend on that assumed depth", "600 to 625 °C": "self-limited growth, with solid C favoured; a dose converts or removes nearly all of the main solid within reach, so the amounts may depend on that assumed depth", "650 °C": "self-limited growth; a dose converts or removes nearly all of the main solid within reach, so the amounts may depend on that assumed depth"}, "°C": [100, 150, 200, 250, 300, 350, 400], "Ta in a cycle": [0, 0, 0, 0, 0, 0, 0.0056], "N in a cycle": [0, 0, 0, 0, 0, 0, 0.0083], "Ta from the precursor alone, with no sink for its carbon": [0, 0, 0, 0, 0, 0, 0], "Ta from the precursor alone, if its residues can form solids, and its carbon graphite, with no barrier": [0, 0, 0, 0, 0, 0, 0], "C left in broken ligands by its first dose": [9.4, 10, 10, 12, 17, 19, 19], "at_400_°C_where_the_cycles_give_no_growth": {"left_on_each_nm2": {"Ta(cyclo[CCHCHCHCH])*": 3.7, "N*": 3.6, "CHCC*": 0.27, "TaCpN*": 0.15}, "most_limiting_step": "Ta(cyclo[CCHCHCHCH])* → Ta* + cyclo[CCHCHCHCH]*, in the dose and purge of NH3. Its barrier on the bare face is 2.40 eV. Made ten times faster both ways, it raises the growth a few cycles later from 0.0057 to 0.047, the most of 29 tried that pile up no residue. Over the last 20 of 200 more cycles the mean growth is 0.033 with that haste, and 0.0058 without. It makes a bare adatom, which real growth may not need."}}, "RPBE": {"outcomes": {"50 to 225 °C": "no growth of TaN", "250 to 525 °C": "no growth of TaN, with solid C favoured", "550 to 650 °C": "no growth of TaN; a dose converts or removes nearly all of the main solid within reach, so the amounts may depend on that assumed depth"}, "°C": [100, 150, 200, 250, 300, 350, 400], "Ta in a cycle": [0, 0, 0, 0, 0, 0, 0], "N in a cycle": [0.0072, 0, 0, 0, 0, 0, 0], "Ta from the precursor alone, with no sink for its carbon": [0, 0, 0, 0, 0, 0, 0], "Ta from the precursor alone, if its residues can form solids, and its carbon graphite, with no barrier": [0, 0, 0, 0, 0, 0, 0], "still_changing_in_the_last_cycle": "525 °C", "C left in broken ligands by its first dose": [8.9, 9.3, 9.4, 9.6, 11, 12, 16], "at_400_°C_where_the_cycles_give_no_growth": {"left_on_each_nm2": {"N*": 3.6, "TaCpN*": 1.9, "CHCC*": 1.8}, "most_limiting_step": "Ta(cyclo[CCHCHCHCH])* → Ta* + cyclo[CCHCHCHCH]*, in the dose and purge of TaH3Cp2. Its barrier on the bare face is 2.61 eV. Made ten times faster both ways, it raises the growth a few cycles later from 2.8e-08 to 2.2e-07, the most of 52 tried that pile up no residue. Over the last 20 of 200 more cycles the mean growth is 2.3e-07 with that haste, and 3.2e-08 without. It makes a bare adatom, which real growth may not need."}}, "rev-vdW-DF2, if every adsorbate crowds every other": {"50 to 200 °C": "no growth of TaN", "225 to 650 °C": "no growth of TaN, with solid C favoured"}}, "one_simulated_cycle": {"about": "Cycle 25 of rev-vdW-DF2's simulation at 500 °C, on each nm². Only the largest amounts are given.", "doses": [{"dose": "TaH3Cp2", "gases_given_off_less_taken_up": {"H2(g)": 0.91, "TaH3Cp2(g)": -0.19, "N2(g)": 0.053, "C2H2(g)": 0.0066}, "left_after_its_purge": {"Ta(cyclo[CCHCHCHCH])*": 3.7, "N*": 3.4, "CHCC*": 0.33, "C2*": 0.32}, "change_in_solids": {"TaN(s)": 0.17}}, {"dose": "NH3", "gases_given_off_less_taken_up": {"H2(g)": 420000, "NH3(g)": -280000, "N2(g)": 140000, "CH3CCH(g)": 0.33, "C2H2(g)": 0.33, "CpH(g)": 0.052}, "left_after_its_purge": {"N*": 3.6, "Ta(cyclo[CCHCHCHCH])*": 3.5, "C2*": 0.053, "CHCC*": 0.052}, "change_in_solids": {}}]}, "simulated_window_up_to_400_°C": {"rev-vdW-DF2": "none", "r²SCAN+rVV10": "none", "optB88-vdW": "none", "RPBE": "none", "agreement": "No functional has one.", "rev-vdW-DF2, if every adsorbate crowds every other": "none", "rev-vdW-DF2, if the steps whose tops weren't found have no barrier": "none"}}